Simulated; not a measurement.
{"formula": "Sr2Au4GaGe3", "space_group": "P-4m2", "property": "Mössbauer parameters", "of": {"nucleus": "197Au"}, "method": {"name": "r²SCAN", "program": "dft", "known_error": "Those of linear gold(I) were 11 to 38% too small, and those of square-planar gold(III) up to 1.9 mm/s off, most of all where the measured one is near zero."}, "notes": ["Spin–orbit coupling is left out, which can move the gradients at and beside Au. In our tests it moved some heavy elements' by next to nothing, and Bi's in Bi₂Se₃ by over half.", "The line was fitted to shifts from −1.47 to +2.45 mm/s, so one outside that range may be further off."], "caution": "Some of these results are doubtful; see the notes after them.", "structure": {"cell": {"a": 4.483, "c": 10.644}, "sites": [["Sr", "2g", 0, 0.5, 0.2456], ["Au", "1a", 0, 0, 0], ["Au", "1b", 0.5, 0.5, 0], ["Au", "2g", 0, 0.5, 0.6284], ["Ga", "1c", 0.5, 0.5, 0.5], ["Ge", "1d", 0, 0, 0.5], ["Ge", "2g", 0, 0.5, 0.8684]], "relaxed_in": "r²SCAN", "starting_structure": "a calculated one from the Alexandria database"}, "values": {"sites": {"Au1": {"isomer_shift_mm_per_s": null, "quadrupole_splitting_mm_per_s": -0.35, "Vzz_1e21_V_per_m2": -3.33, "asymmetry": 0, "Vzz_axis": "along c"}, "Au2": {"isomer_shift_mm_per_s": null, "quadrupole_splitting_mm_per_s": -0.33, "Vzz_1e21_V_per_m2": -3.13, "asymmetry": 0, "Vzz_axis": "along c"}, "Au3": {"isomer_shift_mm_per_s": null, "quadrupole_splitting_mm_per_s": 0.45, "Vzz_1e21_V_per_m2": 4.17, "asymmetry": 0.36, "Vzz_axis": "at right angles to c"}}}, "ground_state": {"method": "r²SCAN", "program": "dft", "energy_above_hull_meV_per_atom": 1, "magnetic_order": "none"}, "notes_on_the_results": {"notes": ["The parameters are for atoms at rest. Velocities are for the γ ray of 77.3 keV. The splitting has the sign of eQVzz, for the ground level's tabulated quadrupole moment Q of +547 mb (Stone, IAEA, INDC(NDS)-0833, 2021). A site's number counts its element's sites in the structure's order.", "At Au1 the isomer shift comes out as +2.39 mm/s.", "At Au2 the isomer shift comes out as +2.38 mm/s.", "At Au2, a coarser mesh of k-points changes the quadrupole splitting by 0.03 mm/s.", "At Au3 the isomer shift comes out as +4.16 mm/s.", "By Löwdin's projections in the DFT code, Au1's d orbitals hold 9.61 electrons, and dxy + dx²−y² − (dxz + dyz)/2 − dz² is +0.02, with z along the axis of Vzz; Au2's d orbitals hold 9.61 electrons, and dxy + dx²−y² − (dxz + dyz)/2 − dz² is +0.02, with z along the axis of Vzz; Au3's d orbitals hold 9.54 electrons, and dxy + dx²−y² − (dxz + dyz)/2 − dz² is 0.00, with z along the axis of Vzz. These counts move charge from anions to cations, so they compare only between sites with like neighbours, and to about 0.03 electron. A positive imbalance makes Vzz more positive, but uneven p orbitals, which aren't counted, often outweigh it.", "The isomer shift is against a source in Pt, from the density at the nucleus by a straight line that is fitted to the measured shifts of 12 sites. It misses those by nearly a fifth of their range, so the shift isn't given as a value."]}, "run_times": {"this_property": ["r²SCAN single point with electric field gradients (10 atoms, 1,960 k-points): 85 s on 4 vCPUs (Intel Xeon).", "r²SCAN single point with electric field gradients on a coarser k-mesh as a check (10 atoms, 864 k-points): 26 s on 4 vCPUs (AMD EPYC).", "r²SCAN single point (10 atoms, 384 k-points): 46 s on 4 vCPUs (AMD EPYC).", "Together these used 10 vCPU-minutes."]}}